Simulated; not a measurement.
{"formula": "Zr3PtCu2Al3", "space_group": "P-62m", "property": "electron–phonon coupling and superconductivity", "method": {"name": "Harmonic phonons and their coupling to the electrons by linear response in PBEsol, with spin–orbit coupling, and then the isotropic Eliashberg equations, with an assumed μ* of 0.13, the conventional value (arXiv:cond-mat/9604124), which we take at the phonons' root mean square energy", "program": "dft", "known_error": "In our tests on 11 heavy superconductors it gave 0.4 to 3.4 times the measured transition temperatures, and typically 0.8 times."}, "notes": ["The mesh of phonons stands for a supercell 12 Å wide. The electrons' smearing of 0.4 eV, with which the phonons were calculated, can hide a weak charge-density wave. For the sums over the Fermi surface, the phonons and their coupling were interpolated onto a much denser mesh.", "A transition temperature of zero means that none was found down to 0.1 K.", "It's in PBEsol since we don't run r²SCAN's linear response with spin–orbit coupling."], "caution": "Some of these results are doubtful; see the notes after them.", "structure": {"cell": {"a": 6.594, "c": 4.047}, "sites": [["Zr", "3f", 0.421, 0, 0], ["Pt", "1a", 0, 0, 0], ["Cu", "2d", "1/3", "2/3", 0.5], ["Al", "3g", 0.7504, 0, 0.5]], "relaxed_in": "r²SCAN", "starting_structure": "a calculated one from the Open Quantum Materials Database"}, "values": {"electron_phonon_coupling_lambda": 0.26, "lambda_by_the_element_that_moves": {"Zr": 0.12, "Pt": 0.04, "Cu": 0.07, "Al": 0.03}, "three_lowest_branches_share_of_lambda_percent": 14, "most_strongly_coupled_share_of_the_zone_that_gives_half_of_lambda_percent": 35, "superconducting_temperature_K": 0.0, "superconducting_temperature_at_other_mu_star_K": {"0.10": 0, "0.16": 0}, "superconducting_temperature_anisotropic_K": 0.0, "sommerfeld_coefficient_with_phonon_enhancement_mJ_per_K2_per_mol_of_formula_units": 13, "states_of_both_spins_at_fermi_level_per_eV_per_atom": 0.47, "plasma_energy_eV": 2.3, "root_mean_square_fermi_speed_1e6_m_per_s": 0.27, "coupling_weighted_logarithmic_mean_phonon_energy_meV": 18, "coupling_weighted_root_mean_square_phonon_energy_meV": 20, "lambda_times_mean_square_phonon_energy_meV2": 110, "phonon_energy_below_which_half_of_lambda_lies_meV": 18, "highest_phonon_energy_meV": 45}, "ground_state": {"method": "r²SCAN", "program": "dft", "energy_above_hull_meV_per_atom": 0, "magnetic_order": "none"}, "notes_on_the_results": {"notes": ["The values aren't for the structure given, but for the one to which it relaxes again in PBEsol without spin–orbit coupling, where its volume is 1.8% smaller.", "With an eighth of the points on the mesh for the Fermi surface, λ comes out 2% lower. The full mesh's density of states is within 3% of the converged one. The phonons' own mesh wasn't refined. At q = (0, 0, 0.5) and q = (0.5, 0, 0.5) in the reciprocal axes of the cell that is given, where a distortion would double the primitive cell, the phonons are merely interpolated, so an instability there could be missed."]}, "run_times": {"this_property": ["PBEsol single point, 2 runs (9 atoms): 9 s (96 k-points) and 26 s (768 k-points) on 4 vCPUs (Intel Xeon).", "PBEsol relaxation (9 atoms, 324 k-points, 5 steps): 21 s on 4 vCPUs (Intel Xeon).", "PBEsol+SOC DFPT electron–phonon coupling with its ground state, Boltzmann resistivity and Eliashberg equations (9 atoms, 324 k-points, 12-point q-mesh, 6,144-point fine k- and q-mesh): 35 min on 60 vCPUs (Intel Xeon).", "Together these used 35 vCPU-hours."]}}